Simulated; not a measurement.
{"formula": "Sb3O4Cl", "space_group": "P2/c", "property": "surface energy and band edges", "of": {"face": "(1 0 0)", "termination": "half a plane of Cl, with Sb at 2.02 Å beneath it as cut"}, "method": {"name": "r²SCAN on a slab, with HSE06 for the band edges that are marked so", "program": "dft", "known_error": "In our tests on ten faces, ionisation energies were on average 0.4 eV off in HSE06 and 0.8 in r²SCAN, and up to 1.1 and 1.7 too low (MgO), and seven faces' affinities 0.3 and 0.4 eV off on average, and up to 0.9 and 1.2; the surface energy is untested."}, "notes": ["The cut leaves half of one plane on each side, and a face that ends in a whole plane can have very different values.", "The slab is bare and stoichiometric. A learned potential (PET-OMat) chose its cut and starting positions, from which r²SCAN relaxed it, with its middle held. A reconstruction may have been missed.", "The values leave out spin–orbit coupling.", "The remaining notes are on the crystal's structure and ground state.", "The gap in r²SCAN is typically 20 to 30% too narrow, by our tests."], "structure": {"cell": {"a": 9.817, "b": 5.32, "c": 5.643, "beta": 95.22}, "sites": [["Sb", "2e", 0, 0.1796, 0.25], ["Sb", "4g", 0.2931, 0.2939, 0.6995], ["O", "4g", 0.1162, 0.0847, 0.6032], ["O", "4g", 0.2099, 0.4736, 0.9544], ["Cl", "2f", 0.5, 0.2979, 0.25]], "relaxed_in": "r²SCAN", "starting_structure": "a calculated one from the Materials Project", "slab": {"atoms": 48, "thickness_A": 29.3, "surface_cell": {"a": 5.32, "b": 5.64, "gamma": 90.0}}}, "values": {"surface_energy_J_per_m2": 0.23, "ionisation_energy_eV": 6.87, "electron_affinity_eV": 3.65, "ionisation_energy_hse06_eV": 7.31, "electron_affinity_hse06_eV": 3.39, "gap_at_face_eV": 3.22, "tensile_surface_stress_averaged_over_directions_N_per_m": 0.3, "outer_atoms_move_out_from_slab_middle_A": {"Cl": -0.06}}, "ground_state": {"method": "r²SCAN", "program": "dft", "energy_above_hull_meV_per_atom": 4, "magnetic_order": "none"}, "notes_on_the_results": {"notes": ["The cut breaks 6.7 Sb–Cl (2.97 Å) bonds per nm², besides 13.3 Sb–Cl (3.39 to 3.55 Å) contacts, for the two new faces together."]}, "run_times": {"this_property": ["The learned potential PET-OMat, first guess at the structure, which DFT may not use (16 atoms): 12 s on 4 vCPUs (AMD EPYC).", "The learned potential PET-OMat, screening and relaxations of candidate slabs, 3 runs (at most 128 atoms): from 2.1 min (1 face) to 7.7 min (14 faces) on 16 vCPUs (AMD EPYC), summing to 12 min.", "r²SCAN relaxation in a fixed cell, 6 runs (cell with vacuum): from 26 s (32 atoms, 12 k-points, 9 steps) to 62 s (80 atoms, 6 k-points, 8 steps) on 16 vCPUs (AMD EPYC), summing to 3.9 min.", "r²SCAN single point, 9 runs (cell with vacuum): from 9 s (32 atoms, 9 k-points) to 49 s (80 atoms, 8 k-points) on 16 vCPUs (AMD EPYC), summing to 3.7 min.", "r²SCAN single point, 3 runs (16 atoms): from 15 s (48 k-points) to 18 s (56 k-points) on 4 vCPUs (AMD EPYC), summing to 50 s.", "r²SCAN single point with band energies, 3 runs (cell with vacuum): from 60 s (48 atoms, 16 k-points, bands at 38 k-points) to 97 s (80 atoms, 8 k-points, bands at 22 k-points) on 16 vCPUs (AMD EPYC), summing to 4.0 min.", "r²SCAN single point with band energies, 2 runs (16 atoms, bands at 1 k-point): 9 s (18 k-points) and 10 s (24 k-points) on 4 vCPUs (AMD EPYC).", "HSE06 single point with band energies (16 atoms, 18 k-points, bands at 6 k-points): 31 s on 16 vCPUs (AMD EPYC).", "HSE06 single point, 3 runs (cell with vacuum): from 52 s (32 atoms, 9 k-points) to 1.7 min (48 atoms, 6 k-points) on 16 vCPUs (AMD EPYC), summing to 3.7 min.", "Together these used 7.5 vCPU-hours.", "These runs were for 3 cuts of its faces together."]}}